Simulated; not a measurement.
{"formula": "K4RuO5", "space_group": "C2", "property": "Mössbauer parameters", "of": {"nucleus": "99Ru"}, "method": {"name": "r²SCAN", "program": "dft", "known_error": "In our tests its isomer shifts missed 11 measured ones by 0.06 mm/s on average, of a range of 1.9."}, "notes": ["The parameters are for atoms at rest. Velocities are for the γ ray of 89.4 keV. The coupling is eQVzz, for the excited level's tabulated quadrupole moment Q of +231 mb (Stone, IAEA, INDC(NDS)-0833, 2021).", "The hyperfine field rests on the calculated magnetic order, leaves out its orbital and dipolar parts, which can be as large, and isn't given as a value. In our tests on two oxides, with parallel spins, it was 0.9 and 2.9 times the measured one.", "The isomer shift is against Ru metal, from the density at the nucleus by a straight line that is fitted to the measured shifts of 11 sites. Four of those are complex ions, which we calculated in salts of our own choice. We haven't compared this nucleus's calculated couplings with measured ones.", "The gradients are those of the magnetic state, whose order, uneven filling of the orbitals or slight distortion can give a site a gradient or an asymmetry that the structure's symmetry forbids.", "The gradient at Ru depends on how its open d shell is filled, which spin–orbit coupling, left out here, can change. In our tests on four salts of Fe with nearly degenerate d orbitals, the splittings were mostly 1.6 to 3 times too large.", "The remaining notes are on the crystal's structure and ground state.", "r²SCAN can choose the wrong magnetic order, or give one to a crystal that really has none."], "caution": "The crystal's structure or ground state is in some doubt; see the notes after the results.", "structure": {"cell": {"a": 11.13, "b": 5.617, "c": 7.562, "beta": 130.65}, "sites": [["K", "4c", 0.1199, 0, 0.8308], ["K", "4c", 0.1958, 0.5366, 0.6034], ["Ru", "2a", 0, 0.4814, 0], ["O", "2a", 0, 0.1629, 0], ["O", "4c", 0.0731, 0.4926, 0.824], ["O", "4c", 0.1847, 0.6179, 0.2458]], "relaxed_in": "r²SCAN", "starting_structure": "a calculated one from the Alexandria database"}, "values": {"sites": {"Ru": {"isomer_shift_mm_per_s": 0.37, "quadrupole_coupling_mm_per_s": -2.0, "Vzz_1e21_V_per_m2": -25.8, "asymmetry": 0.5, "Vzz_axis": "towards a neighbouring O", "contact_hyperfine_field_T": null}}}, "ground_state": {"method": "r²SCAN", "program": "dft", "energy_above_hull_meV_per_atom": 25, "magnetic_order": "antiferromagnetic"}, "notes_on_the_results": {"notes": ["At Ru the calculation gives a contact hyperfine field of size 30.5 T.", "By Löwdin's projections, Ru's d orbitals hold 5.96 electrons, and dxy + dx²−y² − (dxz + dyz)/2 − dz² is −0.38, with z along the axis of Vzz. These counts move charge from anions to cations, so they compare only between sites with like neighbours, and to about 0.03 electron. A positive imbalance makes Vzz more positive, but uneven p orbitals, which aren't counted, often outweigh it.", "The remaining notes are on the crystal's structure and ground state.", "The crystal's relaxation began in space group I4 with 10 atoms in the primitive cell, and didn't keep that symmetry.", "The crystal lies 25 meV per atom above another structure of this formula, one built by analogy with a form of K₄MoO₅, in space group P-1.", "Without a U, the gap in r²SCAN of a compound with moments on an open d shell can be several times too narrow.", "The ground state leaves out spin–orbit coupling, which is strong on Ru, and can change or remove the moments, and with them the order and any gap."]}, "run_times": {"this_property": ["r²SCAN single point with electric field gradients (20 atoms, 120 k-points, spin-polarised): 47 s on 16 vCPUs (Intel Xeon).", "r²SCAN single point (20 atoms, 120 k-points, spin-polarised): 76 s on 16 vCPUs (Intel Xeon).", "Together these used 33 vCPU-minutes."]}}